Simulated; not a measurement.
{"formula": "BaGeO3", "space_group": "P-1", "property": "electric field gradients and quadrupole couplings", "method": {"name": "r²SCAN", "program": "dft", "known_error": "In our tests on 74 crystals, 83 quadrupole couplings of various elements lay typically 10% from the measured ones, and within 25% four times in five, though small ones can be far off."}, "notes": ["The gradients are for atoms at rest. Vzz is the tensor's principal value of largest size. A coupling is the size of eQVzz/h, for the isotope's tabulated quadrupole moment Q (Stone, IAEA, INDC(NDS)-0833, 2021). A site's number counts its element's sites in the structure's order.", "The remaining notes are on the crystal's structure and ground state.", "The gap in r²SCAN is typically 20 to 30% too narrow, by our tests."], "caution": "Some of these results are doubtful; see the notes after them.", "structure": {"cell": {"a": 9.029, "b": 10.393, "c": 11.638, "alpha": 106.03, "beta": 90.24, "gamma": 102.19}, "sites": [["Ba", "2i", 0.0635, 0.3537, 0.1533], ["Ba", "2i", 0.1083, 0.3522, 0.5194], ["Ba", "2i", 0.2488, 0.0034, 0.0091], ["Ba", "2i", 0.2485, 0.9963, 0.506], ["Ba", "2i", 0.4127, 0.6509, 0.3406], ["Ba", "2i", 0.4219, 0.6547, 0.9813], ["Ge", "2i", 0.0036, 0.0068, 0.7512], ["Ge", "2i", 0.1007, 0.7138, 0.2146], ["Ge", "2i", 0.237, 0.2899, 0.8577], ["Ge", "2i", 0.2594, 0.7122, 0.7088], ["Ge", "2i", 0.4038, 0.2894, 0.3529], ["Ge", "2i", 0.4965, 0.9915, 0.7486], ["O", "2i", 0.0003, 0.9176, 0.8558], ["O", "2i", 0.0376, 0.0815, 0.3974], ["O", "2i", 0.0901, 0.3786, 0.8416], ["O", "2i", 0.0904, 0.6157, 0.6316], ["O", "2i", 0.1192, 0.876, 0.1856], ["O", "2i", 0.1267, 0.7322, 0.3665], ["O", "2i", 0.1807, 0.1279, 0.7467], ["O", "2i", 0.2204, 0.6154, 0.1371], ["O", "2i", 0.2459, 0.7412, 0.862], ["O", "2i", 0.2508, 0.2649, 0.9983], ["O", "2i", 0.2824, 0.3849, 0.3202], ["O", "2i", 0.3198, 0.874, 0.6795], ["O", "2i", 0.3721, 0.259, 0.4908], ["O", "2i", 0.3882, 0.1295, 0.241], ["O", "2i", 0.4035, 0.6189, 0.6512], ["O", "2i", 0.4075, 0.3895, 0.8348], ["O", "2i", 0.4585, 0.9185, 0.3547], ["O", "2i", 0.4978, 0.0815, 0.8968]], "relaxed_in": "r²SCAN", "starting_structure": "a calculated one from the Alexandria database"}, "values": {"sites": {"Ba1": {"Vzz_1e21_V_per_m2": -14.4, "asymmetry": 0.56, "isotope": "137Ba", "quadrupole_coupling_size_MHz": 82.3, "highest_NQR_line_MHz": 43.2}, "Ba2": {"Vzz_1e21_V_per_m2": -12.6, "asymmetry": 0.91, "isotope": "137Ba", "quadrupole_coupling_size_MHz": 71.8, "highest_NQR_line_MHz": 40.5}, "Ba3": {"Vzz_1e21_V_per_m2": -5.15, "asymmetry": 0.75, "isotope": "137Ba", "quadrupole_coupling_size_MHz": 29.4, "highest_NQR_line_MHz": 16.0}, "Ba4": {"Vzz_1e21_V_per_m2": -5.21, "asymmetry": 0.7, "isotope": "137Ba", "quadrupole_coupling_size_MHz": 29.7, "highest_NQR_line_MHz": 16.0}, "Ba5": {"Vzz_1e21_V_per_m2": 9.22, "asymmetry": 0.52, "isotope": "137Ba", "quadrupole_coupling_size_MHz": 52.6, "highest_NQR_line_MHz": 27.5}, "Ba6": {"Vzz_1e21_V_per_m2": 10.1, "asymmetry": 0.61, "isotope": "137Ba", "quadrupole_coupling_size_MHz": 57.6, "highest_NQR_line_MHz": 30.6}, "Ge1": {"Vzz_1e21_V_per_m2": -12.7, "asymmetry": 0.87, "isotope": "73Ge", "quadrupole_coupling_size_MHz": 60.1, "highest_NQR_line_MHz": 9.37}, "Ge2": {"Vzz_1e21_V_per_m2": 8.42, "asymmetry": 0.57, "isotope": "73Ge", "quadrupole_coupling_size_MHz": 39.9, "highest_NQR_line_MHz": 6.47}, "Ge3": {"Vzz_1e21_V_per_m2": 8.35, "asymmetry": 0.5, "isotope": "73Ge", "quadrupole_coupling_size_MHz": 39.6, "highest_NQR_line_MHz": 6.46}, "Ge4": {"Vzz_1e21_V_per_m2": 8.15, "asymmetry": 0.68, "isotope": "73Ge", "quadrupole_coupling_size_MHz": 38.6, "highest_NQR_line_MHz": 6.19}, "Ge5": {"Vzz_1e21_V_per_m2": 8.1, "asymmetry": 0.68, "isotope": "73Ge", "quadrupole_coupling_size_MHz": 38.4, "highest_NQR_line_MHz": 6.15}, "Ge6": {"Vzz_1e21_V_per_m2": -12.1, "asymmetry": 0.95, "isotope": "73Ge", "quadrupole_coupling_size_MHz": 57.4, "highest_NQR_line_MHz": 8.83}, "O1": {"Vzz_1e21_V_per_m2": 10.2, "asymmetry": 0.12, "Vzz_axis": "towards a neighbouring Ge", "isotope": "17O", "quadrupole_coupling_size_MHz": 6.32, "highest_NQR_line_MHz": 1.89}, "O2": {"Vzz_1e21_V_per_m2": 10.1, "asymmetry": 0.13, "Vzz_axis": "towards a neighbouring Ge", "isotope": "17O", "quadrupole_coupling_size_MHz": 6.25, "highest_NQR_line_MHz": 1.87}, "O3": {"Vzz_1e21_V_per_m2": 9.77, "asymmetry": 0.64, "Vzz_axis": "at 28° to its shortest bond (to Ge)", "isotope": "17O", "quadrupole_coupling_size_MHz": 6.05, "highest_NQR_line_MHz": 1.7}, "O4": {"Vzz_1e21_V_per_m2": 9.37, "asymmetry": 0.05, "Vzz_axis": "towards a neighbouring Ge", "isotope": "17O", "quadrupole_coupling_size_MHz": 5.8, "highest_NQR_line_MHz": 1.74}, "O5": {"Vzz_1e21_V_per_m2": 9.77, "asymmetry": 0.67, "Vzz_axis": "at 29° to its shortest bond (to Ge)", "isotope": "17O", "quadrupole_coupling_size_MHz": 6.05, "highest_NQR_line_MHz": 1.69}, "O6": {"Vzz_1e21_V_per_m2": 9.08, "asymmetry": 0.09, "Vzz_axis": "towards a neighbouring Ge", "isotope": "17O", "quadrupole_coupling_size_MHz": 5.62, "highest_NQR_line_MHz": 1.68}, "O7": {"Vzz_1e21_V_per_m2": 9.89, "asymmetry": 0.7, "Vzz_axis": "at 30° to its shortest bond (to Ge)", "isotope": "17O", "quadrupole_coupling_size_MHz": 6.12, "highest_NQR_line_MHz": 1.7}, "O8": {"Vzz_1e21_V_per_m2": 9.36, "asymmetry": 0.15, "Vzz_axis": "towards a neighbouring Ge", "isotope": "17O", "quadrupole_coupling_size_MHz": 5.79, "highest_NQR_line_MHz": 1.73}, "O9": {"Vzz_1e21_V_per_m2": 9.54, "asymmetry": 0.07, "Vzz_axis": "towards a neighbouring Ge", "isotope": "17O", "quadrupole_coupling_size_MHz": 5.9, "highest_NQR_line_MHz": 1.77}, "O10": {"Vzz_1e21_V_per_m2": 9.15, "asymmetry": 0.06, "Vzz_axis": "towards a neighbouring Ge", "isotope": "17O", "quadrupole_coupling_size_MHz": 5.67, "highest_NQR_line_MHz": 1.7}, "O11": {"Vzz_1e21_V_per_m2": 9.5, "asymmetry": 0.05, "Vzz_axis": "towards a neighbouring Ge", "isotope": "17O", "quadrupole_coupling_size_MHz": 5.88, "highest_NQR_line_MHz": 1.76}, "O12": {"Vzz_1e21_V_per_m2": 9.75, "asymmetry": 0.69, "Vzz_axis": "at 30° to its shortest bond (to Ge)", "isotope": "17O", "quadrupole_coupling_size_MHz": 6.03, "highest_NQR_line_MHz": 1.68}, "O13": {"Vzz_1e21_V_per_m2": 9.53, "asymmetry": 0.07, "Vzz_axis": "towards a neighbouring Ge", "isotope": "17O", "quadrupole_coupling_size_MHz": 5.9, "highest_NQR_line_MHz": 1.77}, "O14": {"Vzz_1e21_V_per_m2": 9.75, "asymmetry": 0.67, "Vzz_axis": "at 30° to its shortest bond (to Ge)", "isotope": "17O", "quadrupole_coupling_size_MHz": 6.03, "highest_NQR_line_MHz": 1.69}, "O15": {"Vzz_1e21_V_per_m2": 9.7, "asymmetry": 0.66, "Vzz_axis": "at 30° to its shortest bond (to Ge)", "isotope": "17O", "quadrupole_coupling_size_MHz": 6.0, "highest_NQR_line_MHz": 1.68}, "O16": {"Vzz_1e21_V_per_m2": 9.47, "asymmetry": 0.13, "Vzz_axis": "towards a neighbouring Ge", "isotope": "17O", "quadrupole_coupling_size_MHz": 5.86, "highest_NQR_line_MHz": 1.75}, "O17": {"Vzz_1e21_V_per_m2": 9.96, "asymmetry": 0.16, "Vzz_axis": "towards a neighbouring Ge", "isotope": "17O", "quadrupole_coupling_size_MHz": 6.17, "highest_NQR_line_MHz": 1.84}, "O18": {"Vzz_1e21_V_per_m2": 9.96, "asymmetry": 0.17, "Vzz_axis": "towards a neighbouring Ge", "isotope": "17O", "quadrupole_coupling_size_MHz": 6.16, "highest_NQR_line_MHz": 1.84}}}, "ground_state": {"method": "r²SCAN", "program": "dft", "energy_above_hull_meV_per_atom": 6, "magnetic_order": "none"}, "notes_on_the_results": {"notes": ["By Löwdin's projections, O1's p orbital along the axis of Vzz holds 1.52 electrons, and the two across it 1.76 each on average; O17's p orbital along the axis of Vzz holds 1.52 electrons, and the two across it 1.76 each on average; O2's p orbital along the axis of Vzz holds 1.52 electrons, and the two across it 1.76 each on average. These counts move charge from anions to cations, so they compare only between sites with like neighbours, and to about 0.03 electron. In our tests such counts followed large changes of a gradient, but not always those of about 10%.", "Where the asymmetry is near 1, Vzz's sign and axis say little.", "The remaining notes are on the crystal's structure and ground state.", "The crystal lies 6 meV per atom above another structure of this formula, one from OQMD in space group C2/c."]}, "run_times": {"this_property": ["r²SCAN single point with electric field gradients (60 atoms, 45 k-points): 55 s on 16 vCPUs (AMD EPYC).", "r²SCAN single point (60 atoms, 45 k-points): 1.7 min on 16 vCPUs (AMD EPYC).", "Together these used 42 vCPU-minutes."]}}